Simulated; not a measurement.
{"subject": "a clean grain boundary", "material": "Al2O3 (corundum)", "boundary": "(11-23) twin boundary", "method": "Plane-wave PAW DFT in our DFT code, at 0 K, without vibrations or spin–orbit coupling. The cell is a periodic bicrystal of 160 atoms, with two equivalent boundaries about 17 Å apart. r²SCAN relaxed its atoms (to 0.01 eV/Å, from a shaken start in place of the program's test for saddles) and its third vector, with the other two held at r²SCAN's bulk lattice. The boundary's energy is the bicrystal's excess over the perfect crystal, on the same k-points in the plane. The work of separation is the energy to part one boundary into two faces in 2 times its repeat, so it has no plastic work and no larger reconstruction. The faces are as the cut leaves them, and may keep part of the boundary. They may also be rough, or rebuild within that repeat as they relax. r²SCAN relaxed the faces on a coarser mesh, and their energy is on one as fine as the bicrystal's. Wherever its k-points in the plane aren't the bicrystal's, the work counts from a further single point of the bicrystal on them. The values in HSE06 and PBEsol are single points on r²SCAN's structures, scaled evenly to each method's own bulk volume. The bicrystal's mesh has 12 k-points (8 in HSE06), a Gaussian smearing of 0.01 eV is extrapolated to none, and the smooth cutoff's middle is 540 eV in r²SCAN, 510 eV in HSE06 and 510 eV in PBEsol. The search for lower electronic states was on for these energies.", "search": "Potentials only proposed the structures. 1,067 trials, many with annealing, varied the grains' slide and the boundary's number of atoms, in one coincidence cell alone, at the crystal's own composition. Most ran on the learned potential NEP89, and the learned potential PET-MAD ranked the best. The first two searches, which were independent, ended on the same energy. r²SCAN relaxed 3 candidates, and this is the lowest that ended soundly, or the simplest within 0.003 J/m² plus 0.7% of it. The cut is the weakest that the potential found in 460 trials, in the boundary's own repeat and a larger one. It tried flat and wavy cuts, and others from annealing which side each atom goes to, on a fitted count of broken bonds.", "lab_check": "Too few measurements could be compared to pass or fail our energies of oxides' boundaries. The mean error of r²SCAN was 0.83 J/m² for 2 loosely measured polycrystals, MgO and Al₂O₃ (45% of their size). Two or three ordered boundaries stood for each.", "our_tests": "These are of samples from all our crystals. Of 62 boundaries searched again, about three times as long and from other seeds, 4 fell by 3 to 5% in energy and no other by over 1%. In 30, grains 1.7 times as thick changed the energy by 1.3% on average (at most 6.5%), and the excess volume by 0.03 Å (10% of its mean). Relaxing 13 again, with no symmetry and the program's own tolerances and test for saddles, left 12 within 0.5%, while one grain of the other transformed. On six, VASP's r²SCAN was within 3% of our DFT code's in the work of separation, and in the energy within 4%, or 0.003 J/m² for a twin of 0.02.", "doubts": ["Its work of separation is an upper bound, as a larger repeat or a further search may find a weaker cut."], "geometry": {"relation": "The upper grain is the lower one turned by 180° about the boundary's normal.", "disorientation_deg": 58, "lower_grain's_directions": {"x": "[1-100]", "y": "[11-2-2]"}, "r²SCAN_lattice_constants_A": [4.759, 4.759, 12.995], "space_group": "R-3c", "in_series": ["twins by 180° about the boundary's normal"]}, "boundary_energy_J_m2": {"r²SCAN": 1.555, "HSE06": 1.541, "PBEsol": 1.48}, "work_of_separation_J_m2": {"r²SCAN": 2.64, "HSE06": 2.36, "PBEsol": 2.6}, "agreement": "The methods agree on the sign of the boundary's energy, and span 5% of r²SCAN's value. The methods agree on the sign of the work of separation, and span 11% of r²SCAN's value.", "r²SCAN_plain_faces": {"about": "r²SCAN relaxed the perfect crystal's slab, 14 Å thick or more and in its smallest repeat, at the flat cut on this plane that the potential found weakest. Where the grains' planes differ, it's the mean of their two slabs. Those faces may be polar, and then lie far above the reconstructed ones that a real crystal would have. The work to those faces is the work of that cleaving less the boundary's energy.", "work_of_cleaving_the_perfect_crystal_J_m2": 4.32, "work_of_separation_to_those_faces_J_m2": 2.76}, "r²SCAN_form": {"about": "A bond joins unlike atoms within 2.46 Å, so any between like atoms go uncounted. An atom is disturbed if its nearest shells, of twelve or more atoms, lie, as a root mean square, over a tenth of the shortest bond from their places in either grain. A hole's radius is the distance from its middle to the nearest nucleus. Counts are for one boundary.", "excess_volume_A3_per_A2": 0.17, "repeat_in_coincidence_cells": 1, "repeat's_area_A2": 40.7, "the_boundary's_plane_is": "no mirror or glide plane", "disturbed_atoms_per_nm2": 49.1, "net_bonds_missing_per_nm2": 2.5, "bonds_cut_in_separation_per_nm2": 27.0, "shortest_distances_A": {"bicrystal": {"Al–Al": 2.46, "Al–O": 1.73, "O–O": 2.47}, "bulk": {"Al–Al": 2.65, "Al–O": 1.86, "O–O": 2.53}}, "roomiest_hole's_radius_A": {"bicrystal": 1.99, "bulk": 1.93}}, "r²SCAN_sites": {"about": "The 12 most disturbed of the boundary's unlike sites, and then the bulk's.", "columns": ["element", "height_over_the_boundary_A", "in_each_repeat", "bonds", "shortest_bond_A", "mean_bond_A", "voronoi_volume_A3", "bader_charge_e"], "rows": [["Al", -0.54, 1, 6, 1.79, 1.92, 7.0, 2.59], ["Al", 0.58, 1, 6, 1.8, 1.92, 7.0, 2.59], ["O", 0.51, 1, 3, 1.79, 1.82, 10.5, -1.72], ["O", 0.28, 1, 4, 1.82, 1.92, 9.5, -1.73], ["Al", -0.94, 1, 6, 1.82, 1.93, 7.4, 2.6], ["O", 0.45, 1, 4, 1.83, 2.01, 10.9, -1.71], ["Al", 0.2, 1, 6, 1.83, 1.93, 7.3, 2.6], ["Al", 1.48, 1, 6, 1.83, 1.9, 6.9, 2.59], ["O", 0.24, 1, 4, 1.9, 1.92, 9.5, -1.74], ["O", -1.73, 1, 3, 1.73, 1.78, 10.3, -1.71], ["O", 0.36, 1, 4, 1.85, 1.92, 9.6, -1.72], ["O", 0.39, 1, 4, 1.85, 1.93, 9.3, -1.73], ["Al", "bulk", null, 6, 1.86, 1.91, 7.2, 2.6], ["O", "bulk", null, 4, 1.86, 1.91, 9.4, -1.73]]}, "band_edges_eV": {"about": "The bicrystal's levels are of its sampled k-points alone, which can miss their extremes by tenths of an eV, and a level within about 0.05 eV of an edge can't be told from it. The grains' edges are the perfect crystal's, aligned by the potentials at the atoms in their middles, and where the grains differ, the edge nearer to midgap is taken, and their offset alone narrows the cell's gap. A level beyond its edge, or a gap wider than the crystal's, comes from that sampling or the thin grains, and means only that no level was found in the gap there.", "r²SCAN": {"gap": 5.96, "the_perfect_crystal's_gap": 7.15, "highest_filled_level_over_the_valence_edge": 0.81, "lowest_empty_level_over_the_conduction_edge": -0.18, "upper_grain's_edges_over_the_lower's": 0.21}, "HSE06": {"gap": 7.03, "the_perfect_crystal's_gap": 8.16, "highest_filled_level_over_the_valence_edge": 0.73, "lowest_empty_level_over_the_conduction_edge": -0.19, "upper_grain's_edges_over_the_lower's": 0.22}, "PBEsol": {"gap": 4.9, "the_perfect_crystal's_gap": 6.04, "highest_filled_level_over_the_valence_edge": 0.79, "lowest_empty_level_over_the_conduction_edge": -0.15, "upper_grain's_edges_over_the_lower's": 0.2}}, "r²SCAN_other_forms": [{"repeat_in_coincidence_cells": 1, "boundary_energy_J_m2": 1.595, "excess_volume_A3_per_A2": 0.16}, {"repeat_in_coincidence_cells": 1, "boundary_energy_J_m2": 1.709, "excess_volume_A3_per_A2": 0.22}], "r²SCAN_structure": {"about": "The relaxed bicrystal, in Cartesian Å. One boundary lies at z = 16.85, and the other at about -1.", "cell": [[8.244, 0.0, 0.0], [-1.374, 4.942, 0.0], [-1.521, -2.953, 33.707]], "atoms": ["O -0.57 4.67 0.15", "O 2.00 4.73 0.26", "Al 2.08 1.21 0.28", "O 4.85 4.38 0.31", "O 6.36 2.11 0.47", "O 0.58 2.24 0.50", "Al 7.49 0.58 0.65", "O 3.44 2.36 0.70", "Al 3.42 4.21 1.34", "Al 0.68 3.81 1.50", "O 2.05 0.70 2.19", "Al 6.19 2.28 2.38", "O 4.93 0.79 2.40", "O 7.46 0.78 2.44", "O 2.16 3.40 2.59", "Al 3.44 1.87 2.61", "O 4.70 3.35 2.68", "O -0.69 3.49 2.73", "Al 0.71 0.39 3.44", "Al 6.19 -0.04 3.68", "O 6.20 1.83 4.31", "Al 2.06 3.44 4.45", "O 0.80 1.93 4.46", "O 3.31 1.92 4.47", "O 0.57 4.53 4.69", "Al -0.69 3.01 4.71", "O 6.31 4.51 4.71", "O 4.80 -0.33 4.87", "Al 4.81 1.54 5.51", "Al 2.06 1.12 5.75", "O 2.06 2.98 6.39", "O 4.92 3.07 6.55", "O -0.80 3.07 6.56", "Al 7.56 -0.36 6.56", "Al 3.43 4.16 6.79", "O 3.55 0.73 6.79", "O 6.07 0.72 6.79", "O 0.69 0.82 6.96", "Al 0.69 2.69 7.60", "Al 6.18 2.26 7.83", "O 6.18 4.12 8.47", "O 4.70 -0.73 8.64", "O 2.17 -0.72 8.64", "Al 3.44 0.78 8.64", "Al 0.69 0.36 8.87", "O -0.58 1.87 8.87", "O 1.95 1.87 8.88", "O 4.81 1.96 9.05", "Al 4.81 3.82 9.68", "Al 2.06 3.40 9.92", "O 3.44 0.33 10.56", "O 0.56 0.43 10.72", "Al -0.68 1.93 10.72", "O 6.30 0.42 10.74", "O 3.56 3.02 10.97", "O 6.07 3.01 10.97", "Al 4.81 1.50 10.98", "O 0.67 3.12 11.12", "Al 2.06 0.04 11.75", "Al -0.71 -0.39 11.99", "O -0.68 1.46 12.70", "O 2.17 1.59 12.76", "Al 3.43 3.07 12.83", "O 4.71 1.54 12.85", "O 0.78 -0.78 13.00", "O 3.31 -0.79 13.03", "Al 0.68 2.66 13.06", "O 6.19 -0.70 13.24", "Al 6.19 1.13 13.93", "Al 3.45 0.73 14.09", "O 3.43 2.59 14.74", "Al 0.76 -0.58 14.78", "O 6.29 2.71 14.93", "O 0.51 2.84 14.96", "O 2.02 0.56 15.13", "Al 6.16 -1.21 15.16", "O 4.87 0.21 15.17", "O -0.80 0.27 15.28", "Al 2.01 2.20 15.91", "Al -0.83 2.24 16.31", "Al 4.59 -0.02 17.05", "O 6.11 -1.20 17.09", "O 0.57 1.42 17.14", "O 3.39 1.38 17.21", "O 6.11 1.32 17.24", "O 3.46 -1.44 17.30", "O 0.47 -1.25 17.36", "Al -0.77 0.06 17.44", "Al 4.75 2.23 18.29", "Al 1.97 1.74 18.33", "O 4.71 0.30 19.03", "Al 0.65 -1.32 19.21", "O -0.66 0.15 19.26", "O 1.89 0.17 19.27", "O 3.27 2.60 19.47", "Al 3.40 -0.86 19.50", "O 0.75 2.56 19.51", "O 6.10 2.47 19.61", "Al 6.08 0.61 20.24", "Al 0.59 0.98 20.55", "O 0.62 -0.85 21.17", "O 5.99 -0.92 21.32", "Al 3.37 2.51 21.33", "O 3.48 -0.93 21.34", "O 4.84 1.42 21.54", "Al -2.14 2.93 21.54", "O -0.88 1.42 21.55", "O 1.99 1.32 21.73", "Al 1.99 -0.55 22.38", "Al 4.74 -0.12 22.60", "O 4.74 -1.99 23.24", "O -2.03 2.87 23.41", "Al -0.76 1.36 23.41", "O 0.50 2.86 23.41", "O 0.72 0.27 23.64", "Al 1.99 1.78 23.64", "O 3.25 0.27 23.65", "O 6.11 0.18 23.81", "Al 6.11 -1.69 24.45", "Al 0.61 -1.26 24.69", "O -0.76 1.81 25.33", "O 2.10 1.72 25.49", "O 4.63 1.72 25.50", "Al 3.36 0.21 25.50", "O 4.85 -0.87 25.73", "Al 6.11 0.63 25.73", "O -0.87 -0.88 25.73", "O 1.98 -0.97 25.90", "Al 0.61 2.10 26.54", "Al 3.35 2.54 26.76", "O 3.36 0.67 27.41", "O -2.01 0.57 27.59", "O 0.51 0.57 27.60", "Al -0.75 -0.94 27.60", "O 3.24 -2.03 27.80", "Al 1.98 -0.52 27.81", "O 0.73 -2.03 27.82", "O 6.10 -2.10 27.97", "Al 4.76 1.00 28.59", "Al -0.73 1.38 28.90", "O -0.75 -0.48 29.53", "O 4.60 -0.57 29.63", "Al 3.33 -2.09 29.64", "O 2.08 -0.61 29.67", "O 3.46 1.82 29.87", "O -2.23 1.84 29.88", "Al 6.07 -1.63 29.92", "O 0.64 1.69 30.11", "Al 3.38 0.25 30.81", "Al 0.60 -0.24 30.85", "Al -2.13 1.93 31.70", "O 6.26 -1.70 31.78", "O 3.27 -1.51 31.84", "O -0.76 0.67 31.90", "O 1.96 0.61 31.93", "O 4.78 0.57 32.00", "O 0.62 -1.75 32.05", "Al 0.76 2.01 32.09", "Al -2.07 -0.25 32.83", "Al 3.34 -0.21 33.23"]}, "run_times": ["search for the boundary's low forms, on the learned potential NEP89 (in LAMMPS) and the learned potential PET-MAD, 2 runs: 723 to 829 s each on 16 vCPUs (Intel Xeon).", "r²SCAN relaxation of the bulk, in our DFT code (10 atoms): 10 s on 16 vCPUs (AMD EPYC).", "r²SCAN relaxation of one form of the boundary, with single points of it and of the perfect crystal, in our DFT code, 3 runs (150 to 160 atoms): 92 to 107 s each on 16 vCPUs (AMD EPYC, Intel Xeon).", "r²SCAN single points of the bicrystal and the perfect crystal, in our DFT code, 3 runs (150 to 160 atoms): 253 to 824 s each on 16 vCPUs (AMD EPYC, Intel Xeon).", "search for the weakest cut, on the learned potential PET-MAD, 2 runs (160 to 320 atoms): 219 to 756 s each on 16 vCPUs (AMD EPYC).", "r²SCAN relaxation and single point of the cleaved cell, in our DFT code, 2 runs (160 atoms): 163 to 170 s each on 32 vCPUs (AMD EPYC, Intel Xeon).", "search for the weakest cut, by annealing on broken bonds and then on the learned potential PET-MAD, 2 runs (160 to 320 atoms): 302 to 1,579 s each on 16 vCPUs (AMD EPYC, Intel Xeon).", "r²SCAN relaxation and single point of the cleaved cell, in our DFT code (320 atoms): 31 s on one H100.", "HSE06 relaxation of the bulk, in our DFT code (10 atoms): 80 s on 16 vCPUs (AMD EPYC).", "HSE06 single points of the bicrystal and the perfect crystal, in our DFT code (160 atoms): 53 s on one H100.", "HSE06 single point of the cleaved cell, in our DFT code (320 atoms): 89 s on one H100.", "HSE06 single point of the bicrystal, on the k-points of its wider cleaved cell, in our DFT code (160 atoms): 45 s on one H100.", "PBEsol relaxation of the bulk, in our DFT code (10 atoms): 12 s on 16 vCPUs (AMD EPYC).", "PBEsol single points of the bicrystal and the perfect crystal, in our DFT code (160 atoms): 164 s on 16 vCPUs (Intel Xeon).", "PBEsol single point of the cleaved cell, in our DFT code (320 atoms): 16 s on one H100.", "search for the perfect crystal's weakest flat cut, on the learned potential PET-MAD (70 atoms): 96 s on 8 vCPUs (AMD EPYC).", "r²SCAN relaxation and single point of the cleaved cell, in our DFT code (70 atoms): 108 s on 16 vCPUs (Intel Xeon)."]}